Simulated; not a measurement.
{"title": "On δ-ZnCl₂(100), one Zn atom takes 1 CO", "sort": "ligand addition", "process": "A model of a step in thermal atomic layer etching. Materials and reagents are varied systematically, so this pair needn't be a known or workable etch.", "surface": "δ-ZnCl₂(100). The reacting atom is one of the top Zn atoms, chosen for its low coordination. It starts with 4 Cl as neighbours, of which no Cl is terminal.", "notation": "Each energy is that of its equation's right side less the left, so it's negative where energy is released. What isn't in square brackets is a gas.", "series": [{"series": "On chlorides, heavier halides and chlorinated surfaces, a metal atom takes 1 CO", "what_changes": "the surface", "here": "δ-ZnCl₂(100)"}, {"series": "On δ-ZnCl₂(100), one Zn atom takes 1 of a neutral base", "what_changes": "the ligand", "here": "CO"}, {"series": "On δ-ZnCl₂(100), one Zn atom takes one CO after another", "what_changes": "their number", "here": 1}], "method": {"slab": "The slab was cut from the crystal, at r²SCAN+rVV10's lattice, as a stoichiometric and nonpolar one whose ending the learned potential PET-MAD chose. Both its sides were relaxed in r²SCAN+rVV10 before its lowest atoms were held. For this record DFT relaxed all but the 25 held atoms of the slab's 72 (Zn₂₄Cl₄₈), in a periodic cell of 14.26 by 14.26 Å at 64° (1.82 nm²) that is 30 Å high.", "dft": "Plane-wave PAW DFT in our DFT code, with a cutoff of 570 eV (around which the plane waves fade out), the Γ point alone, Gaussian smearing of 0.02 eV and a dipole correction. Each gas is one molecule in a box, at the same cutoff. Structures were converged on r²SCAN+rVV10's own forces, to 0.03 eV/Å unless a doubt says otherwise, by our optimiser, in which a learned potential only chooses the next point. Each energy is then a single point with a search for lower electronic states, magnetic ones included. The values in HSE06-D3(BJ), rev-vdW-DF2, RPBE and ωB97M-V are such single points on r²SCAN+rVV10's structures, and not those methods' own minima or saddles. RPBE has no dispersion term, so can put a state that dispersion binds, as it does a large adsorbed molecule, far too high.", "search": "Each changed surface was searched with the potential PET-MAD-S 1.6, learned from r²SCAN without spin, with D3(BJ) added, in 528 to 960 relaxations from random starts, short hot dynamics, ligands placed anew and hops of anions. Only forms in which every ligand is whole and bonded to the reacting atom, and no other metal atom has moved by over 1.6 Å, were counted. Those counts include a deeper search, from new starts and with more moves of anions, for the surface without its Zn atom and 2 Cl. The vacancy was also searched without the limit on moves. Molecules' shapes and spins were searched with the learned potential OrbMol-v2. DFT relaxed the lowest one or few of each, and its own lowest is given. A lower form may exist.", "crystal": "The bulk crystal is ZnCl₂ in the space group Pna2_1, relaxed in r²SCAN+rVV10, with a 4×3×4 mesh of k-points."}, "known_errors": ["This sort of step hasn't been checked against measurements on surfaces.", "A search with twice the effort and another seed led DFT to a form of one of the changed surfaces over 0.1 eV lower in 11 of 46 repeated cases (by up to 1.33 eV). Those repeats were made without any deeper search. On halides, slabs with 1.5 to 2.1 times the atoms changed 12 cases' energies by 0.076 eV on average (2.1% of their mean size), and by at most 0.22. VASP, on the same structures and where it found the same total moments, changed 26 cases' energies by 0.035 eV on average (1.3% of their mean size), and by at most 0.18. A finer k-mesh changed 24 cases' energies by 0.007 eV on average (0.2% of their mean size), and by at most 0.08.", "With two or more ligands on the atom, one search alone can miss a far lower form. ", "Molecules and crystals passed our check of the changes between like cases, against measured or tabulated enthalpies, which include the vibrations that these energies lack. r²SCAN+rVV10's mean errors, with their shares of the enthalpies' mean size, were 0.17 eV (5%) for 19 sublimations of halides, 0.10 eV (9%) for 13 gaseous dimers and adducts, 0.31 eV (33%) for 9 gas reactions that each exchange two to four F for Cl (half of it from InF₃ alone) and 0.33 eV (35%) for 4 reactions that form gaseous acetylacetonates. In the first two groups its values mostly lie above the enthalpies. On r²SCAN+rVV10's structures the four shares were 4, 8, 50 and 52% in HSE06-D3(BJ); 11, 10, 39 and 46% in rev-vdW-DF2; 43, 42, 41 and 53% in RPBE; 4, 5, 35 and 24% in ωB97M-V.", "Energies are electronic ones, extrapolated to no smearing, with no zero-point, thermal or entropy terms and no spin–orbit coupling. They hold for this slab and coverage, and the slab's size wasn't varied for this case.", "These are differences between minima. No barrier was calculated, nor any decomposition of the ligands, and each gas is the one written molecule, though some would condense or form larger ones."], "values": [{"quantity": "energy for the atom to leave as its plain halide", "definition": "[the starting surface] → [the surface without its Zn atom and 2 Cl] + ZnCl₂", "eV": {"r²SCAN+rVV10": 2.59, "HSE06-D3(BJ)": 2.62, "rev-vdW-DF2": 2.22, "RPBE": 1.17, "ωB97M-V": 2.52}, "agreement": "The 4 methods with dispersion agree on the sign, and span 0.40 eV, or 15% of r²SCAN+rVV10's value. RPBE, without dispersion, has the same sign as r²SCAN+rVV10."}, {"quantity": "energy of the whole removal from this site", "definition": "[the starting surface] + CO → [the surface without its Zn atom and 2 Cl] + ZnCl₂(CO)", "eV": {"r²SCAN+rVV10": 2.36, "HSE06-D3(BJ)": 2.43, "rev-vdW-DF2": 2.09, "RPBE": 1.16, "ωB97M-V": 2.37}, "agreement": "The 4 methods with dispersion agree on the sign, and span 0.34 eV, or 14% of r²SCAN+rVV10's value. RPBE, without dispersion, has the same sign as r²SCAN+rVV10."}, {"quantity": "energy of the vacancy's healing", "definition": "[the surface without its Zn atom and 2 Cl] → [the surface without its Zn atom and 2 Cl, with its other metal atoms free to change sites]", "eV": {"r²SCAN+rVV10": -0.78, "HSE06-D3(BJ)": -0.8, "rev-vdW-DF2": -0.72, "RPBE": -0.49, "ωB97M-V": -0.75}, "agreement": "The 4 methods with dispersion agree on the sign, and span 0.08 eV, or 10% of r²SCAN+rVV10's value. RPBE, without dispersion, has the same sign as r²SCAN+rVV10."}, {"quantity": "energy of the whole removal from the bulk crystal", "definition": "[one Zn atom's share of the bulk crystal] + CO → ZnCl₂(CO)", "eV": {"r²SCAN+rVV10": 1.39, "HSE06-D3(BJ)": 1.43, "rev-vdW-DF2": 1.18, "RPBE": 0.43, "ωB97M-V": 1.42}, "agreement": "The 4 methods with dispersion agree on the sign, and span 0.25 eV, or 18% of r²SCAN+rVV10's value. RPBE, without dispersion, has the same sign as r²SCAN+rVV10."}], "notes": ["DFT gave no minimum for the Zn atom with 1 CO on it. As it relaxed the proposed forms, a ligand was no longer bonded to the reacting atom. So the values that need it aren't given.", "The energies of leaving and removal are to the vacancy at the atom's own site. Adding the energy of healing gives them once its neighbours have moved."], "states": {"about": "All of these are r²SCAN+rVV10's, unless a key names another method. An atom's number is its place in the cell, and a bonded neighbour is any atom within about 1.3 times the sum of the covalent radii. A slab's gap and edges are those of the whole thin slab at its k-points, surface states and underside included, so they aren't the material's own. Where a molecule has no bound empty level, its LUMO is a state of its box. The dipole is the whole cell's, and is positive where its positive end is on top. Numbers differ from state to state. Positions are those of the reacting atom, its ligands and their bonded neighbours, or of the atoms around a vacancy, with the vacuum along +z.", "each": [{"state": "the starting surface", "formula": "Zn₂₄Cl₄₈", "bonded_neighbours_Å": {"Zn21": "Cl45 2.27, Cl48 2.27, Cl63 2.29, Cl62 2.31"}, "bonds_that_tie_it_to_the_surface_Å": {"Zn21": [2.27, 2.27, 2.29, 2.31]}, "bader_charges_e": {"Zn21": 1.19}, "gap_eV": {"r²SCAN+rVV10": 3.82, "HSE06-D3(BJ)": 4.74}, "band_edges_from_the_vacuum_eV": {"r²SCAN+rVV10": {"highest_filled": -7.2, "lowest_empty": -3.38}, "HSE06-D3(BJ)": {"highest_filled": -7.83, "lowest_empty": -3.09}}, "dipole_e_Å": 0.49, "positions_Å": "Zn21 11.65 11.70 14.50; Cl45 13.78 12.43 14.23; Cl48 10.77 11.55 12.42; Cl62 10.35 13.33 15.52; Cl63 11.75 9.76 15.71"}, {"state": "CO", "formula": "CO", "bader_charges_e": {"C1": 1.21}}, {"state": "the surface without its Zn atom and 2 Cl", "formula": "Zn₂₃Cl₄₆", "other_starts_relaxed_by_dft_lie_higher_by_eV": [0.04, 0.05, 0.1, 0.15, 0.31], "bonded_neighbours_Å": {"Cl47": "Zn15 2.44, Zn20 2.44, Zn19 2.46", "Cl44": "Zn15 2.26, Zn16 2.30", "Zn15": "Cl40 2.25, Cl41 2.26, Cl44 2.26, Cl47 2.44", "Zn19": "Cl57 2.24, Cl51 2.25, Cl55 2.25, Cl47 2.46", "Zn16": "Cl39 2.25, Cl60 2.26, Cl44 2.30, Cl59 2.32", "Zn11": "Cl38 2.26, Cl45 2.29, Cl58 2.29, Cl35 2.30", "Cl60": "Zn16 2.26, Zn9 2.28", "Zn9": "Cl33 2.26, Cl60 2.28, Cl42 2.30, Cl56 2.31"}, "gap_eV": {"r²SCAN+rVV10": 3.77, "HSE06-D3(BJ)": 4.7}, "dipole_e_Å": 0.41, "positions_Å": "Zn9 18.07 11.44 13.93; Zn11 4.97 19.63 13.51; Zn15 12.40 14.30 13.36; Zn16 15.79 14.43 14.36; Zn19 8.75 14.84 13.84; Cl44 13.97 13.02 14.37; Cl47 10.38 13.01 13.81; Cl60 17.35 13.09 15.32"}, {"state": "ZnCl₂(CO)", "formula": "ZnCOCl₂", "bonded_neighbours_Å": {"Zn1": "Cl3 2.09, Cl2 2.09, C4 2.35"}, "bader_charges_e": {"Zn1": 1.12, "Cl2": -0.59, "Cl3": -0.59, "C4": 1.21}, "homo_lumo_gap_eV": {"r²SCAN+rVV10": 4.29, "HSE06-D3(BJ)": 5.48}, "positions_Å": "Zn1 7.97 7.31 7.61; Cl2 6.69 8.01 6.12; Cl3 9.30 6.05 8.62; C4 7.82 9.08 9.15; O5 7.75 9.94 9.87"}, {"state": "ZnCl₂", "formula": "ZnCl₂", "bonded_neighbours_Å": {"Zn1": "Cl3 2.05, Cl2 2.05"}, "bader_charges_e": {"Zn1": 1.09, "Cl3": -0.55}}, {"state": "the surface without its Zn atom and 2 Cl, with its other metal atoms free to change sites", "formula": "Zn₂₃Cl₄₆", "other_starts_relaxed_by_dft_lie_higher_by_eV": [0.44, 0.49], "bonded_neighbours_Å": {"Zn15": "Cl60 2.26, Cl59 2.27, Cl39 2.27, Cl40 2.28", "Cl60": "Zn20 2.25, Zn15 2.26", "Cl59": "Zn15 2.27, Zn19 2.27", "Zn20": "Cl60 2.25, Cl47 2.27, Cl49 2.27, Cl46 2.28", "Zn11": "Cl43 2.25, Cl45 2.27, Cl52 2.28, Cl56 2.31", "Cl45": "Zn10 2.27, Zn11 2.27", "Zn14": "Cl48 2.27, Cl38 2.28, Cl61 2.30, Cl58 2.31", "Zn10": "Cl51 2.25, Cl32 2.26, Cl45 2.27, Cl33 2.27"}, "gap_eV": {"r²SCAN+rVV10": 3.81, "HSE06-D3(BJ)": 4.74}, "dipole_e_Å": 0.57}]}, "run_times": ["r²SCAN+rVV10 relaxation in our DFT code, with the learned potential PET-MAD choosing the steps, 12 runs (69 to 74 atoms): 26 to 706 s each on 16 vCPUs (AMD EPYC, Intel Xeon).", "r²SCAN+rVV10 single point in our DFT code, with a search for lower electronic states, 12 runs (69 to 74 atoms): 45 to 126 s each on 16 vCPUs (AMD EPYC, AMD EPYC 9755, Intel Xeon 6975P-C).", "search for low forms with the learned potential PET-MAD and D3(BJ), 5 runs (69 to 74 atoms): 758 to 3,080 s each on 16 vCPUs (AMD EPYC, Intel Xeon).", "search for low forms with the learned potential PET-MAD and D3(BJ) (72 atoms): 1,075 s on 32 vCPUs (AMD EPYC).", "rev-vdW-DF2 single point in our DFT code, with a search for lower electronic states, 3 runs (69 to 72 atoms): 39 to 77 s each on 16 vCPUs (AMD EPYC, Intel Xeon).", "RPBE single point in our DFT code, with a search for lower electronic states, 3 runs (69 to 72 atoms): 20 to 52 s each on 16 vCPUs (AMD EPYC, Intel Xeon).", "HSE06-D3(BJ) single point in our DFT code, with a search for lower electronic states (72 atoms): 16 s on one H100.", "ωB97M-V single point in our DFT code, with a search for lower electronic states, 2 runs (69 to 72 atoms): 34 to 36 s each on one H200.", "search for a molecule's low forms with the learned potential OrbMol-v2, 3 runs (3 to 5 atoms): 7 to 17 s each on 8 vCPUs (AMD EPYC).", "r²SCAN+rVV10 relaxation of a molecule in our DFT code, with the learned potential OrbMol-v2 choosing the steps, 3 runs (2 to 5 atoms): 11 to 38 s each on 16 vCPUs (AMD EPYC).", "r²SCAN+rVV10 single point of a molecule in our DFT code, with a search for lower electronic states, 3 runs (2 to 5 atoms): 36 to 89 s each on 8 vCPUs (AMD EPYC, Intel Xeon).", "rev-vdW-DF2 single point of a molecule in our DFT code, with a search for lower electronic states, 3 runs (2 to 5 atoms): 18 to 26 s each on 8 vCPUs (AMD EPYC).", "RPBE single point of a molecule in our DFT code, with a search for lower electronic states, 3 runs (2 to 5 atoms): 10 to 15 s each on 8 vCPUs (AMD EPYC).", "HSE06-D3(BJ) single point of a molecule in our DFT code, with a search for lower electronic states, 2 runs (2 to 3 atoms): 18 to 24 s each on 8 vCPUs (AMD EPYC).", "ωB97M-V single point of a molecule in our DFT code, with a search for lower electronic states, 2 runs (2 to 3 atoms): 72 to 92 s each on 8 vCPUs (AMD EPYC).", "HSE06-D3(BJ) single point in our DFT code, with a search for lower electronic states (69 atoms): 200 s on 16 vCPUs (AMD EPYC).", "ωB97M-V single point in our DFT code, with a search for lower electronic states (69 atoms): 724 s on 16 vCPUs (AMD EPYC).", "HSE06-D3(BJ) single point of a molecule in our DFT code, with a search for lower electronic states (5 atoms): 8 s on one H200.", "ωB97M-V single point of a molecule in our DFT code, with a search for lower electronic states (5 atoms): 17 s on one H200.", "HSE06-D3(BJ) single point in our DFT code, with a search for lower electronic states (69 atoms): 14 s on one H200.", "r²SCAN+rVV10 single point of the bulk crystal in our DFT code, with a search for lower electronic states (12 atoms): 8 s on 16 vCPUs (AMD EPYC).", "rev-vdW-DF2 single point of the bulk crystal in our DFT code, with a search for lower electronic states (12 atoms): 7 s on 16 vCPUs (AMD EPYC).", "RPBE single point of the bulk crystal in our DFT code, with a search for lower electronic states (12 atoms): 6 s on 16 vCPUs (AMD EPYC).", "HSE06-D3(BJ) single point of the bulk crystal in our DFT code, with a search for lower electronic states (12 atoms): 15 s on one H200.", "ωB97M-V single point of the bulk crystal in our DFT code, with a search for lower electronic states (12 atoms): 20 s on one H200."]}